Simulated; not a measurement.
{"formula": "SrCu6P2", "space_group": "P4/mmm", "property": "phonon spectrum", "method": {"name": "harmonic phonons by finite displacements in r²SCAN", "program": "The DFT code for the forces and phonopy 4.13 for the interpolation, with our own scripts for the force constants and sums", "known_error": "In our tests on crystals that r²SCAN makes metals without moments, the entropy at 298 K was typically 2% from the measured one and at worst 13% too low (13 crystals), the highest optical frequency at Γ, without any longitudinal shift, typically 4% and at worst 14% (14), and the zone's boundary wasn't tested."}, "notes": ["The force constants are from frozen waves at 8 distinct wavevectors, on a superlattice that is at least 11 Å across.", "The electrons are smeared by 0.15 eV, which weakens any anomaly that comes from the Fermi surface.", "The sums over the modes are given whether or not the crystal survives to each temperature, and leave out anharmonicity, thermal expansion and the electrons' part.", "The k-points can move a metal's low modes far: in our tests a denser mesh raised one by half in one metal, and made a large imaginary one real in another.", "An instability that the Fermi surface causes between the calculated wavevectors could be missed, as could a weak one to a uniform strain.", "The Debye temperature is that of a Debye spectrum with the same mean frequency, and can lie far from the usual one, which rests on the sound waves.", "The dispersion's lines are in the reciprocal axes of the conventional cell, and run from Γ up to the wave that doubles the primitive cell. A point with * is interpolated, which is least sure for the lowest branches, and can make a real mode imaginary."], "values": {"has_imaginary_modes": false, "highest_frequency_cm-1": 337, "optical_frequencies_at_gamma_cm-1": [52, 52, 92, 92, 112, 112, 121, 124, 124, 138, 147, 152, 169, 181, 181, 192, 192, 212, 250, 254, 325, 325, 328, 328], "frequencies_at_zone_boundary_cm-1": {"M": [33, 43, 43, 91, 112, 118, 118, 122, 126, 126, 128, 129, 129, 157, 157, 185, 196, 200, 202, 203, 203, 304, 313, 321, 321, 329, 329], "Z": [37, 37, 49, 49, 61, 71, 71, 94, 121, 121, 124, 124, 147, 148, 153, 171, 181, 181, 192, 192, 211, 231, 262, 326, 326, 327, 327], "R": [38, 53, 69, 79, 81, 92, 100, 104, 116, 122, 123, 125, 128, 140, 150, 176, 190, 190, 192, 197, 214, 276, 299, 320, 321, 325, 325], "X": [47, 48, 65, 82, 83, 86, 98, 114, 117, 119, 119, 128, 131, 133, 149, 176, 189, 190, 191, 196, 209, 282, 292, 318, 321, 326, 327], "A": [49, 50, 50, 93, 98, 105, 112, 112, 128, 129, 131, 131, 138, 158, 158, 196, 197, 200, 202, 203, 203, 296, 322, 322, 322, 325, 325]}, "dispersion_cm-1": {"(ζ, 0, 0)": {"ζ = 0": [0, 0, 0, 52, 52, 92, 92, 112, 112, 121, 124, 124, 138, 147, 152, 169, 181, 181, 192, 192, 212, 250, 254, 325, 325, 328, 328], "ζ = 1/4*": [27, 53, 54, 66, 88, 90, 94, 104, 112, 122, 123, 127, 130, 145, 151, 179, 181, 187, 191, 198, 210, 259, 260, 323, 325, 328, 331], "ζ = 1/2": [47, 48, 65, 82, 83, 86, 98, 114, 117, 119, 119, 128, 131, 133, 149, 176, 189, 190, 191, 196, 209, 282, 292, 318, 321, 326, 327]}, "(ζ, ζ, 0)": {"ζ = 0": [0, 0, 0, 52, 52, 92, 92, 112, 112, 121, 124, 124, 138, 147, 152, 169, 181, 181, 192, 192, 212, 250, 254, 325, 325, 328, 328], "ζ = 1/4": [47, 61, 65, 85, 86, 98, 106, 108, 115, 122, 130, 130, 131, 133, 176, 178, 183, 185, 194, 203, 212, 263, 265, 321, 327, 330, 335], "ζ = 1/2": [33, 43, 43, 91, 112, 118, 118, 122, 126, 126, 128, 129, 129, 157, 157, 185, 196, 200, 202, 203, 203, 304, 313, 321, 321, 329, 329]}, "(0, 0, ζ)": {"ζ = 0": [0, 0, 0, 52, 52, 92, 92, 112, 112, 121, 124, 124, 138, 147, 152, 169, 181, 181, 192, 192, 212, 250, 254, 325, 325, 328, 328], "ζ = 1/4*": [23, 23, 38, 51, 51, 82, 82, 109, 118, 118, 124, 124, 144, 147, 152, 170, 181, 181, 192, 192, 212, 238, 260, 326, 326, 328, 328], "ζ = 1/2": [37, 37, 49, 49, 61, 71, 71, 94, 121, 121, 124, 124, 147, 148, 153, 171, 181, 181, 192, 192, 211, 231, 262, 326, 326, 327, 327]}}, "density_of_states": {"bin_width_cm-1": 20, "percent_of_modes": [0, 2, 7, 5, 9, 11, 16, 5, 5, 13, 6, 0, 2, 3, 2, 1, 15]}, "mean_frequency_cm-1": 169, "mean_frequency_by_element_cm-1": {"Sr": 104, "Cu": 149, "P": 261}, "debye_temperature_of_the_mean_frequency_K": 324, "widest_gap_cm-1": 15, "branch_groups": [{"branches": 21, "range_cm-1": [0, 216], "kinetic_energy_percent": {"Cu": 78, "Sr": 14}}, {"branches": 6, "range_cm-1": [231, 337], "kinetic_energy_percent": {"P": 73, "Cu": 27}}], "zero_point_energy_meV_per_atom": 31.4, "vibrational_free_energy_meV_per_atom": {"50 K": 31, "100 K": 26, "200 K": 6, "298 K": -25, "600 K": -162, "1000 K": -403}, "vibrational_entropy_J_per_K_mol_atoms": {"50 K": 4.2, "100 K": 12.4, "200 K": 25.6, "298 K": 34.6, "600 K": 51.4, "1000 K": 64.0}, "isochoric_heat_capacity_J_per_K_mol_atoms": {"50 K": 7.9, "100 K": 15.8, "200 K": 21.6, "298 K": 23.3, "600 K": 24.5, "1000 K": 24.8}, "isochoric_specific_heat_at_298_K_J_per_g_K": 0.395, "mean_on_site_force_constant_N_per_m": {"Sr": 59, "Cu": 102, "P": 137}, "rms_displacement_along_one_axis_at_298_K_Å": {"Sr": 0.103, "Cu": 0.115, "P": 0.099}, "rms_displacement_along_one_axis_at_0_K_Å": {"Sr": 0.045, "Cu": 0.049, "P": 0.052}, "rms_displacement_by_axis_at_298_K_Å": {"Sr": {"c": 0.106, "perpendicular to c": 0.101}, "Cu": {"c": 0.112, "perpendicular to c": 0.117}, "P": {"c": 0.112, "perpendicular to c": 0.092}}}, "structure": {"cell": {"a": 4.009, "c": 8.459}, "sites": [["Sr", "1a", 0, 0, 0], ["Cu", "1b", 0, 0, 0.5], ["Cu", "1d", 0.5, 0.5, 0.5], ["Cu", "4i", 0, 0.5, 0.3225], ["P", "2h", 0.5, 0.5, 0.1939]], "relaxed_in": "r²SCAN", "starting_structure": "a calculated one, made by putting other elements into a structure from the Materials Project or the Crystallography Open Database and relaxing it with the learned potential PET-OMat"}, "ground_state": {"method": "r²SCAN", "program": "dft", "energy_above_hull_meV_per_atom": 8, "magnetic_order": "none"}, "notes_on_the_results": {"notes": ["The zone's boundary is listed only where a wave doubles the cell. The softest mode there has 86% of its kinetic energy on Cu and 14% on Sr. Cu moves furthest."]}, "run_times": {"this_property": ["r²SCAN single point (9 atoms, 864 k-points): 16 s on 4 vCPUs (AMD EPYC).", "r²SCAN single point, 38 runs: from 16 s (9 atoms, 864 k-points) to 2.9 min (36 atoms, 216 k-points) on 16 vCPUs (AMD EPYC), summing to 38 min.", "phonopy, phonon spectrum and thermal properties from given force constants (9 atoms): 2 s on 4 vCPUs (AMD EPYC).", "phonopy, phonon density of states from given force constants (9 atoms): 3 s on 4 vCPUs (AMD EPYC).", "phonopy, phonon dispersion from given force constants (9 atoms): 2 s on 4 vCPUs (AMD EPYC).", "Together these used 10 vCPU-hours."]}}